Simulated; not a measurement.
{"formula": "Mn5Te8", "space_group": "P-3m1", "property": "Bader charges", "method": {"name": "r²SCAN+rVV10, with Bader's analysis of the density", "program": "our DFT code", "known_error": "In our tests on over 100 crystals, our DFT code's and VASP's mean charges of an element differed by 0.01 e in the median, and by about 0.3 e at most, in perchlorates, where our DFT code's match a calculation with all the electrons."}, "notes": ["Sites are numbered by element in the order of the structure's list, and are given only where an element's atoms differ by 0.05 e or more.", "A Bader charge is not an oxidation state: in a salt it's usually smaller, and in an alloy it also counts how the atoms share the space.", "Our own script averages the atoms' charges, and gives any maximum of the density on a bond between two like atoms of a non-metal or metalloid to those atoms.", "Electrons between the atoms, as in an electride, count as an atom's unless the density has a maximum there.", "The values leave out spin–orbit coupling.", "The remaining notes are on the crystal's structure and ground state.", "r²SCAN+rVV10 can give a metal moments that are too large, or that the real one lacks, and can choose the wrong order.", "r²SCAN's large moments on Mn made several metals' volumes over 5% too large in our tests."], "caution": "The crystal's structure or ground state is in some doubt; see the notes after the results.", "values": {"mean_charges_e": {"Mn": 0.91, "Te": -0.57}, "charges_of_unlike_sites_e": {"Te1": -0.53, "Te2": -0.58}, "mean_basin_volumes_Å3": {"Mn": 12.7, "Te": 34.4}}, "structure": {"cell": {"a": 8.007, "c": 6.098}, "sites": [["Mn", "1a", 0, 0, 0], ["Mn", "1b", 0, 0, 0.5], ["Mn", "3e", 0.5, 0, 0], ["Te", "2d", "1/3", "2/3", 0.2393], ["Te", "6i", 0.1685, 0.8315, 0.7451]], "relaxed_in": "r²SCAN+rVV10", "starting_structure": "a calculated one, made by putting other elements into a structure from the Materials Project or the Crystallography Open Database and relaxing it with the learned potential PET-OMat"}, "ground_state": {"method": "r²SCAN+rVV10", "program": "our DFT code", "energy_above_hull_meV_per_atom": 16, "magnetic_order": "ferromagnetic"}, "notes_on_the_results": {"notes": ["The remaining notes are on the crystal's structure and ground state.", "Another structure of this formula, one built by analogy with a form of V₅Te₈, in space group C2/m, lies 6 meV per atom below the crystal.", "The Mn ions lie on a symmetry axis and, by a rough count from the net moment, may have their d level partly filled, and no run started from a Jahn–Teller distortion that alternates from ion to ion. So r²SCAN+rVV10 could have missed a gap that needs such a distortion, or an order of the orbitals or charges."]}, "run_times": {"this_property": ["Our DFT code, r²SCAN+rVV10 single point with Bader charges (13 atoms, 252 k-points, spin-polarised): 1.8 min on 16 vCPUs (Intel Xeon)."]}}